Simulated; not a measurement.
{"formula": "Ce3CmV4O16", "space_group": "C222", "property": "orbital make-up of the electronic states", "method": {"name": "r²SCAN+U (U = 1 eV on Ce and 1 eV on V), with Löwdin's projections of the states", "program": "dft", "known_error": "We haven't tested it with a U on an f shell, and without a U another choice of orbitals often changes a share by 10 to 60% of itself, and typically moves a centre by 0.1 eV, or by 0.3 for an early metal's d and 0.7 for a metal's p."}, "notes": ["The DFT code projects the states on free atoms' orbitals, made orthogonal by Löwdin's method, and our own script averages over energy, so counts and shares are approximate.", "A shell's centre is the mean energy of the middle 80% of its filled states, over all its element's atoms, and its marks are the means around their 10% and 90% points. Its count includes its share of the bonds, so a formally empty shell has one too.", "What a shell has below the lowest energy that is counted, as in the 2s bands of N, O and F, is left out, so its count can be short.", "Energies are from the valence-band top, and states are counted down to −12 eV. A shell may have gaps between its marks, so its centre is a mean and needn't be a level. Weight in a distant band can pull a mark far out, and the centre too.", "The U lowers the filled states of the shell that it acts on and raises the empty ones, so these figures depend on its size.", "In reality the 5f states of Cm are much changed by spin–orbit coupling and by correlation, which are left out, so their figures are only a rough guide.", "The shares of the highest filled and the lowest empty state are means over any states that are degenerate with them. Those within 0.3 eV can differ, since a flatter band nearby can outweigh that state.", "The rest of the states lies in shells that aren't named, such as most elements' outer s, or in no orbital, as between the atoms. Most metals' empty p shells aren't projected on, so their neighbours' counts and shares take in part of that weight.", "The d shells of Ce and Cm are wide enough to take in part of the neighbours' states, so their weight in the filled states can be too high.", "These states are calculated without spin–orbit coupling, which would split Ce 4f.", "The remaining notes are on the crystal's structure and ground state.", "Nearly all the compounds of Cm from which the hull is built are copies of like elements' compounds, so a missing competing phase is likelier than usual.", "In our tests on UO₂, CeO₂ and CeF₃, the gap in r²SCAN+U was about 1 to 3 eV too narrow (against the measured gaps in Chen and Kaltsoyannis, J. Phys. Chem. C 126, 11426, 2022; Lukens et al., Chemical Science, 2023; and Itoh et al., Journal of Luminescence, 2009).", "r²SCAN+U can choose the wrong magnetic order, or give one to a crystal that really has none."], "caution": "The crystal's structure or ground state is in some doubt; see the notes after the results.", "structure": {"cell": {"a": 6.487, "b": 10.419, "c": 10.426}, "sites": [["Ce", "2a", 0, 0, 0], ["Ce", "4k", 0.25, 0.25, 0.2513], ["Cm", "2c", 0.5, 0, 0.5], ["V", "2b", 0, 0.5, 0], ["V", "2d", 0, 0, 0.5], ["V", "4k", 0.25, 0.25, 0.7469], ["O", "8l", 0.0829, 0.3407, 0.6575], ["O", "8l", 0.0817, 0.161, 0.837], ["O", "8l", 0.1685, 0.4106, 0.0892], ["O", "8l", 0.1694, 0.089, 0.4109]], "relaxed_in": "r²SCAN+U (U = 1 eV on Ce and 1 eV on V)", "starting_structure": "a guess, made by putting other elements into another crystal's structure, with its cell estimated from like compounds, by learned potentials and a fit to DFT's volumes"}, "values": {"filled_shells": {"Ce 5d": {"electrons_per_atom": 1.1, "centre_eV": -5.42, "lower_mark_eV": -6.5, "upper_mark_eV": -4.0}, "Ce 4f": {"electrons_per_atom": 1.2, "centre_eV": -0.44, "lower_mark_eV": -4.2, "upper_mark_eV": 0.0}, "Cm 6d": {"electrons_per_atom": 1.1, "centre_eV": -5.44, "lower_mark_eV": -6.5, "upper_mark_eV": -3.9}, "Cm 5f": {"electrons_per_atom": 7.1, "centre_eV": -2.81, "lower_mark_eV": -4.3, "upper_mark_eV": -2.5}, "V 3d": {"electrons_per_atom": 2.9, "centre_eV": -5.82, "lower_mark_eV": -6.5, "upper_mark_eV": -4.8}, "O 2p": {"electrons_per_atom": 4.7, "centre_eV": -4.81, "lower_mark_eV": -6.3, "upper_mark_eV": -3.4}}, "shares_within_0.3_eV_of_the_valence_band_top_percent": {"Ce 4f": 96, "V 3d": 2, "O 2p": 1}, "shares_within_0.3_eV_of_the_conduction_band_bottom_percent": {"V 3d": 66, "Ce 5d": 14, "O 2p": 11, "Cm 6d": 5, "Ce 4f": 2, "the rest": 1}, "shares_of_the_highest_filled_state_percent": {"Ce 4f": 97, "O 2p": 3}, "shares_of_the_lowest_empty_state_percent": {"V 3d": 69, "Ce 5d": 18, "O 2p": 7, "Cm 6d": 6, "the rest": 1}, "other_spins_edge_below_the_valence_band_top_eV": 3.04, "other_spins_edge_above_the_conduction_band_bottom_eV": 0.18, "top_and_bottom_have_opposite_spins": false}, "ground_state": {"method": "r²SCAN+U", "program": "dft", "energy_above_hull_meV_per_atom": 1, "magnetic_order": "ferromagnetic", "kind_of_order_is_decided_in_this_method": false}, "notes_on_the_results": {"notes": ["The remaining notes are on the crystal's structure and ground state.", "The magnetic order is undecided, since the lowest states are too close to rank with confidence.", "The gap depends on the order: in r²SCAN+U and on the same k-points, another state, with opposed spins and no net moment, has a gap that is 0.08 eV wider.", "The electrons with a U may settle in several states, and this is the lowest that a search found in this cell."]}, "run_times": {"this_property": ["r²SCAN+U single point with density of states (24 atoms, 108 k-points, 600-point k-mesh for the density of states, spin-polarised): 6.8 min on 16 vCPUs (Intel Xeon)."]}}